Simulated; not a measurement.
{"formula": "Ba6PtO5", "space_group": "C2/m", "property": "refractive index and optical absorption", "method": {"name": "r²SCAN by independent particles, moved to HSE06's gap, without excitons, local fields, phonons or spin–orbit coupling", "program": "dft", "known_error": "In our tests on 54 crystals with direct gaps over 1.2 eV, it missed the refractive index measured below the gap by 3% on average, while Abbe numbers were about a quarter too high, and absorption near the edge was often only half the measured."}, "notes": ["If p, d or f levels of Pt form a band edge, spin–orbit coupling mixes them, which can brighten a weak or forbidden transition, though not one that parity forbids, and can shrink the spread between polarisations.", "If this gap lies between the filled and the empty d levels of Pt, excitations within that shell can absorb light far below it.", "The onsets share the error of HSE06's gap. We have no test on such crystals, and in our tests on nine compounds of Pd, Pt or Ir without moments, none an oxide, fluoride or chloride, HSE06 missed the measured gap by 0.3 eV on average, either way.", "Coordinates of k are in the reciprocal axes of the conventional cell.", "The remaining notes are on the crystal's structure and ground state.", "In our tests on compounds of Rh, Ir, Pd, Pt or Au with oxygen or a halogen, the gap in r²SCAN was typically 30 to 50% narrower than HSE06's, which may itself be too wide."], "caution": "Some of these results are doubtful; see the notes after them.", "values": {"refractive_index_at_long_wavelengths": 2.25, "electronic_permittivity": 5.06, "refractive_index_at_589_nm": 2.41, "refractive_index_at_589_nm_by_polarisation": {"along b": 2.39, "at 31° from a": 2.4, "at 11° from c": 2.42}, "birefringence_at_long_wavelengths": 0.01, "birefringence_at_589_nm": 0.026, "abbe_number": 9.1, "onset_of_direct_absorption_at_1_per_μm_eV": 3.03, "onset_above_band_gap_eV": 0.07, "onset_of_direct_absorption_at_10_per_μm_eV": 3.24, "direct_absorption_at_589_nm_per_μm": 0, "efficiency_of_an_ideal_solar_cell_0.5_μm_thick_by_direct_absorption_percent": 4.1}, "structure": {"cell": {"a": 6.993, "b": 12.107, "c": 6.947, "beta": 109.67}, "sites": [["Ba", "4i", 0.2634, 0, 0.7237], ["Ba", "8j", 0.2296, 0.3194, 0.7489], ["Pt", "2a", 0, 0, 0], ["O", "2d", 0, 0.5, 0.5], ["O", "4g", 0, 0.3308, 0], ["O", "4h", 0, 0.1686, 0.5]], "relaxed_in": "r²SCAN", "starting_structure": "a calculated one from the Alexandria database"}, "ground_state": {"method": "r²SCAN", "program": "dft", "energy_above_hull_meV_per_atom": 86, "magnetic_order": "none"}, "notes_on_the_results": {"notes": ["Every transition is moved up by 0.47 eV, which makes the least direct gap 3.02 eV, as in HSE06. The band gap in HSE06 is 2.96 eV, and without phonons nothing is absorbed between the two.", "The transition across r²SCAN's least direct gap, at the zone-boundary point k = (0.5, 0.5, 0), is weak: its Kane energy 2|p|²/m is 0.85 eV, as a mean over polarisations. The first transition at that point whose mean Kane energy is 1 eV or more lies 0.47 eV higher.", "Some polarisation reaches 1 per μm at 3.02 eV, and at 3.13 eV all of them do, a spread of 0.12 eV. The first polarisation lies nearly perpendicular to the ab plane and the last at 7° from a, 90° apart.", "Up to 10 eV, the mean ε₂, smoothed by 0.1 eV, has peaks of 6.0 at 4.3 eV and 5.6 at 7.7 eV.", "Sunlight (AM1.5G) offers 2.1 mA/cm² above the band gap of 2.96 eV, of which a film 500 nm thick on a mirror, with no reflection at its front, absorbs 1.7 by direct transitions. With only the radiative loss of a perfect absorber with that gap, a film's efficiency would be 4.1%.", "Spin–orbit coupling, which is left out, narrows the least direct gap by 0.06 eV, and may move the onsets by as much."]}, "run_times": {"this_property": ["HSE06 single point with band energies (12 atoms, 36 k-points, bands at 6 k-points): 18 s on 16 vCPUs (AMD EPYC).", "r²SCAN single point with independent-particle optics (12 atoms, 4×4×4 k-mesh, 141 bands, k·p interpolation between the k-points): 38 s on 4 vCPUs (AMD EPYC).", "r²SCAN single point with independent-particle optics (12 atoms, 4×4×4 k-mesh, 1 k-point for the optics, 59 empty bands): 14 s on 4 vCPUs (AMD EPYC).", "Together these used 8.3 vCPU-minutes."]}}